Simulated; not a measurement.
{"formula": "Sr2DyCu2GaO7", "space_group": "Ima2", "property": "electric field gradients and quadrupole couplings", "method": {"name": "r²SCAN+U (U = 3 eV on Cu)", "program": "our DFT code", "known_error": "In our tests on 74 crystals, none a known magnet or with a U, 83 quadrupole couplings lay typically 10% from the measured ones, but small ones can be far off, and in four salts with nearly degenerate d orbitals Fe's Mössbauer splittings were mostly 1.6 to 3 times too large."}, "notes": ["The gradients are for atoms at rest. Vzz is the tensor's principal value of largest size. A coupling is the size of eQVzz/h, for the isotope's tabulated quadrupole moment Q (Stone, IAEA, INDC(NDS)-0833, 2021). A site's number counts its element's sites in the structure's order.", "The gradients are those of the magnetic state, whose order, uneven filling of the orbitals or slight distortion can give a site a gradient or an asymmetry that the structure's symmetry forbids. Where it makes a site's atoms differ, the largest is given. An NQR line leaves out the hyperfine field of that order, which would split it.", "Any hyperfine field from the 4f moments of Dy is left out.", "The remaining notes are on the crystal's structure and ground state.", "Dy is calculated as trivalent, with its 4f electrons held in the core, so their moment and levels are left out. Its PAW file is pslibrary's, regenerated with an added f projector that was set by agreement with VASP.", "In our tests on ten oxides and oxychlorides of divalent Cu, the gap in r²SCAN with a U missed measured ones by 0.4 eV on average, and was from 1.0 too narrow to 0.4 too wide.", "r²SCAN+U can choose the wrong magnetic order, or give one to a crystal that really has none."], "caution": "Some of these results are doubtful; see the notes after them.", "structure": {"cell": {"a": 22.832, "b": 5.473, "c": 5.382}, "sites": [["Sr", "8c", 0.1506, 0.0155, 0], ["Dy", "4a", 0, 0, 0.0028], ["Cu", "8c", 0.0723, 0.5007, 0.0033], ["Ga", "4b", 0.25, 0.5703, 0.9608], ["O", "4b", 0.25, 0.618, 0.6115], ["O", "8c", 0.0618, 0.2446, 0.2482], ["O", "8c", 0.0641, 0.7548, 0.7584], ["O", "8c", 0.176, 0.0425, 0.5253]], "relaxed_in": "r²SCAN+U (U = 3 eV on Cu)", "starting_structure": "a calculated one from the Materials Project"}, "values": {"sites": {"Sr": {"Vzz_1e21_V_per_m2": -3.24, "asymmetry": 0.52, "isotope": "87Sr", "quadrupole_coupling_size_MHz": 23.9, "highest_NQR_line_MHz": 3.9}, "Dy": {"Vzz_1e21_V_per_m2": null}, "Cu": {"Vzz_1e21_V_per_m2": -9.57, "asymmetry": 0.04, "Vzz_axis": "along a", "isotope": "63Cu", "quadrupole_coupling_size_MHz": 50.9, "highest_NQR_line_MHz": 25.5}, "Ga": {"Vzz_1e21_V_per_m2": -9.31, "asymmetry": 0.2, "isotope": "69Ga", "quadrupole_coupling_size_MHz": 38.5, "highest_NQR_line_MHz": 19.4}, "O1": {"Vzz_1e21_V_per_m2": 6.83, "asymmetry": 0.85, "isotope": "17O", "quadrupole_coupling_size_MHz": 4.23, "highest_NQR_line_MHz": 1.15}, "O2": {"Vzz_1e21_V_per_m2": 9.39, "asymmetry": 0.23, "isotope": "17O", "quadrupole_coupling_size_MHz": 5.81, "highest_NQR_line_MHz": 1.73}, "O3": {"Vzz_1e21_V_per_m2": 9.47, "asymmetry": 0.24, "isotope": "17O", "quadrupole_coupling_size_MHz": 5.86, "highest_NQR_line_MHz": 1.74}, "O4": {"Vzz_1e21_V_per_m2": 7.24, "asymmetry": 0.17, "isotope": "17O", "quadrupole_coupling_size_MHz": 4.48, "highest_NQR_line_MHz": 1.34}}}, "ground_state": {"method": "r²SCAN+U", "program": "our DFT code", "energy_above_hull_meV_per_atom": 0, "magnetic_order_without_4f_moments": "antiferromagnetic"}, "notes_on_the_results": {"notes": ["In 10²¹ V/m², Vzz comes out as −5.41 (asymmetry 0.19) at Dy. That isn't given as a value, since the 4f electrons are frozen as a round shell, which leaves out their own gradient.", "Among the atoms of Cu, Vzz lies along 4 different directions.", "By Löwdin's projections, Cu's d orbitals hold 9.32 electrons, and dxy + dx²−y² − (dxz + dyz)/2 − dz² is −0.55, with z along the axis of Vzz. These counts move charge from anions to cations, so they compare only between sites with like neighbours, and to about 0.03 electron. A positive imbalance makes Vzz more positive, but uneven p orbitals, which aren't counted, often outweigh it.", "Where the asymmetry is near 1, Vzz's sign and axis say little.", "The remaining notes are on the crystal's structure and ground state.", "The electrons with a U may settle in several states, and this is the lowest that a search found in this cell."]}, "run_times": {"this_property": ["Our DFT code, r²SCAN+U single point with electric field gradients (26 atoms, 147 k-points, spin-polarised): 2.0 min on 16 vCPUs (AMD EPYC).", "Our DFT code, r²SCAN+U single point (26 atoms, 147 k-points, spin-polarised): 2.0 min on 16 vCPUs (AMD EPYC).", "Together these used 64 vCPU-minutes."]}}